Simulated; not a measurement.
{"formula": "Ba3WO5Cl2", "space_group": "Cmcm", "property": "lattice thermal conductivity", "of": {"temperature_K": 300}, "method": {"name": "harmonic phonons by finite displacements in r²SCAN", "program": "Our DFT code for the forces and phonopy 4.13 for the interpolation, with our own scripts for the force constants and sums", "known_error": "In our tests of r²SCAN, 11 of 136 crystals with a measured structure had an imaginary mode, and in 7 crystals whose lowest mode was at 20i to 73i cm⁻¹, VASP's lay within 9 cm⁻¹ of it."}, "notes": ["Wavevectors q are in the reciprocal axes of the conventional cell.", "The values leave out spin–orbit coupling.", "The remaining notes are on the crystal's structure and ground state.", "In a wide-gap oxide of Ti, V, Nb, Ta, Mo or W, the gap in r²SCAN is typically 0 to 15% below the measured edge of absorption, by our tests."], "caution": "Some of these results are doubtful; see the notes after them.", "values": {"conductivity_W_per_m_K": null}, "structure": {"cell": {"a": 5.816, "b": 13.822, "c": 11.526}, "sites": [["Ba", "4c", 0, 0.0933, 0.25], ["Ba", "8f", 0, 0.3478, 0.0428], ["W", "4c", 0, 0.7563, 0.25], ["O", "4c", 0, 0.8825, 0.25], ["O", "16h", 0.2229, 0.2792, 0.637], ["Cl", "4a", 0, 0, 0], ["Cl", "4c", 0, 0.5065, 0.25]], "relaxed_in": "r²SCAN", "starting_structure": "a calculated one from the Materials Project"}, "ground_state": {"method": "r²SCAN", "program": "our DFT code", "energy_above_hull_meV_per_atom": 0, "magnetic_order": "none"}, "notes_on_the_results": {"notes": ["No conductivity was calculated, since the Boltzmann equation needs every phonon to be real.", "There are imaginary modes at 1 of the 6 wavevectors that were calculated. The lowest calculated mode is 21i cm⁻¹ at q = (1/2, 1/2, 0). It has 60% of its kinetic energy on Cl and 27% on Ba. Cl moves furthest. So the crystal would probably distort at 0 K, unless zero-point motion prevents it. Heat can make such a structure stable, which harmonic phonons can't show."]}, "run_times": {"this_property": ["Our DFT code, r²SCAN single point, 23 runs (22 atoms, 24 k-points): 22 to 28 s each on 4 vCPUs (AMD EPYC), summing to 9.9 min.", "Our DFT code, r²SCAN single point, 68 runs (44 atoms, 12 k-points): 13 to 25 s each on 16 vCPUs, summing to 19 min.", "Our DFT code, r²SCAN DFPT permittivity and Born charges with their ground state (22 atoms, 24 k-points, further k-points of its own for the field's response): 18 s on 16 vCPUs (AMD EPYC).", "phonopy, phonon spectrum and thermal properties from given force constants (22 atoms): 4 s on 4 vCPUs (AMD EPYC).", "phonopy, phonon density of states from given force constants (22 atoms): 2 s on 4 vCPUs (AMD EPYC).", "Together these used 5.8 vCPU-hours."]}}